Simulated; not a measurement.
{"film": "Ir", "face": "Ir(111)", "precursor": "Ir(MeCp)(cod)", "co_reactants": ["(CH3)2NNH2"], "abbreviations": {"MeCpH": "1-methylcyclopentadiene, C6H8", "MeCp": "methylcyclopentadienyl, C6H7", "cod": "1,5-cyclooctadiene, C8H12"}, "about": "A calculated cycle of thermal atomic layer deposition (ALD), in growth on one face of the film itself, so it says nothing of nucleation on another material. Its values are calculated, and use a measurement only where they say so. The precursor and the process may never have been tried, and volatility wasn't calculated. * marks an adsorbed species, (g) a gas and (s) a solid. Formulas show which atoms are joined, and no multiple bonds.", "caveat": "In rev-vdW-DF2's tests of this slab with Cl, CO and an adatom, a finer k-mesh than the energies' moved an energy of adsorption by up to 0.02 eV (1.0%), a wider cell (where the site was the same) by 0.05 eV (2.3%), and more held layers by 0.06 eV (2.9%), where the percentages are of those energies' mean size.", "series": ["Thermal ALD on Ir(111) with (CH3)2NNH2, in which the metal's precursor changes", "Thermal ALD on Ir(111) from Ir(MeCp)(cod), in which the co-reactant changes", "Thermal ALD from Ir(MeCp)(cod) and (CH3)2NNH2, in which the film or its face changes"], "conditions": "Ir(MeCp)(cod) at 10 Pa for 2 s, then (CH3)2NNH2 at 100 Pa for 10 s, each followed by 5 s in vacuum.", "method": {"slab": "The slab was cut from the crystal at rev-vdW-DF2's lattice (a = 3.859 Å), and is 11.1 Å thick, with its lowest 67% of atoms held.", "dft": "Plane-wave PAW DFT in our DFT code. Each adsorbed fragment and each step was calculated alone on a slab about 11 to 14 Å wide. Learned potentials proposed poses and paths, and rev-vdW-DF2 gave the structures and the adsorbates' harmonic vibrations. r²SCAN+rVV10, optB88-vdW and RPBE are single points on those. optB88-vdW is close kin to rev-vdW-DF2, so their agreement shows little. RPBE has no dispersion, and can leave a molecule unbound on those structures, which acts as a false barrier to its landing, so its kinetics means little for bulky precursors.", "network": "The steps were listed by rule: the loss of each ligand, the scissions of small fragments, chosen transfers of H and of ligands, and the ways to volatile products. A step outside that list may be faster. A metal complex or silane that any of our cycles doses is taken only in the pose in which it lands, even where a step makes it on the face. Some have a form that is lower by 0.2 to about 2 eV, so such a step can be far too slow. A larger ligand breaks down only by the one or two routes that a rough search with the learned potential PET-MAD found easiest, and takes H in one order. That choice matters: for one Ru precursor, adding other cycles' carbon fragments cut the growth 7 to 600 times, and the precursor's own deposition thousands of times.", "rates": "Harmonic transition-state theory, on the adsorbates' own modes less a saddle's lowest, with those under 50 cm⁻¹ raised to that, and ideal gases with their full entropy. There's no tunnelling, and equivalent paths count once. Diffusion and a molecule's landing in its adsorbed state are assumed to have no barrier. An atom joins or leaves a solid, with no barrier, as a bare adatom. On a flat face a lone one usually lies well above the solid, so the last ligand may leave more easily at a real step or island. A metal atom can also do so with one of the face's O, as at a kink, and in a further run with one halogen. Either can give etching, which may or may not be real. Where DFT's layers of a compound film's own elements, or of Al or Zn, gather into islands, atoms also pass straight between those and the solids, which can speed etching as well as growth, though a step's values are a lone adatom's. Other atoms first have to leave theirs.", "simulation": "Our own mean-field rate equations, with 15 sites a nm² and nothing fitted to measurements, ran from the clean face for up to 100 cycles. Residues can go on building up for thousands, so even a growth that isn't marked as still changing may later fall, or stop. By-products never return, one with a metal, Si or B but no C or H leaves no faster than its vapour pressure in that functional allows (where it isn't also a reactant, and the calculated solids and 100 Pa of O2 can make it up; RPBE's is often many powers of ten above the others', and can give false etching), and the face keeps its structure. In a cycle, residues stay on top and block the face, and a solid that their chemical potentials favour is only noted. The precursor was also run by itself, on the steps that all its cycles on this face share, and once more with its metal's carbides, nitrides, oxides and phosphides free to grow and one atomic layer of the film within reach. Any carbon of its own can also become graphite, with no barrier, in a third such run, and in no other. In those three its own O, and its N except on a nitride, are crowded as its other fragments are. No other solid has a surface of its own, so the model can miss the growth of an oxide that ends a real window. The cycles ended sooner only where they repeated exactly, or were very slow to integrate. Any others are marked as still changing if their deposit varied by over 5% plus 0.005 atoms a nm² in the last 30, unless they swing. A swing's mean can depend on the time steps. Bare foreign adatoms that are under 1e-20 a site name no solid, unless the face also holds islands of them, or bare carbon chains.", "crowding": "A fragment's binding weakens as in DFT's layers of it, or of one with the same two or more atoms other than H, and steeply beyond the densest, which a small cell can make too sharp for a large ligand. Any other, and NH3, is raised by the layer's spreading pressure times its van der Waals footprint, and if it's volatile by at most its binding. Any attraction in DFT's layers is left out, unless single atoms gather into islands. A gas with a calculated vapour pressure counts as volatile above 1e-4 Pa, a sharp switch that can itself start or stop the growth. Only this cycle's own layers lend their curves, so another cycle on this face may crowd the same fragment differently. A molecule that may lie on top of the layer takes almost no room, so one that evaporates slowly can pile up past a layer. A metal complex's saddle is raised as its reactants are, and any other by the mean of its two sides. There are no hydrogen bonds between unlike species, so NH3 and H2O are hindered too much. In 5678 of our rev-vdW-DF2 calculations of a fragment or a saddle in a layer of another, made after this rule was chosen, the mean rise was 0.52 eV, and 0.80 eV by this rule, whose mean error was 0.50 eV (77% of the rises' mean size). 40% of those layers were of O, CO, Cl or F, and 75% on pure metals. A full layer can jam, since a step's products need their whole size in it, which can give a false lack of growth. Growth can be very sensitive to those sizes: making one residue 7% smaller cut one cycle's a hundredfold, and giving fragments that differ only in H their own sizes, in place of one, moved some onsets by over 200 K, in several functionals alike. The model also assumes that H crowds only H, that bare metal atoms crowd only each other, that a co-reactant's own O, N, halogen, Si, B, Al or Zn species crowd only each other (but for O beside a halide or oxide precursor), and that all the rest crowd each other. In DFT's layers those groups do crowd each other. The assumption stands in for a real layer's defects and for reactions on top of it, so the groups' amounts can add up to more than a real face holds. One further run has a single group. Where a layer was calculated in two cells, and its lone fragment binds more strongly in the wider one than in the narrower, that gain counts as part of the crowding here, also for the fragments that take its curve, and so isn't in the printed steps."}, "checks_against_measurements": ["This model missed our pass mark against published processes (70% of each outcome right, and temperatures within 50 K, better than guessing their median and 75% in order). So did an earlier version, whose cases guided its changes. It ran at its own doses, on flat faces, and is fitted to no case, but wasn't built blind to any. Growth counted, self-limited or not, at any temperature that the paper tried, unless one foreign solid stayed favoured. The figures are rev-vdW-DF2's. Its new cases are too few for a pass. Of 6 processes that grew the metal, it grew it in 3, but all of those are just old cases with one more dose. In 6 that grew an oxide or a nitride, it grew no metal, but nothing else either. For 7 precursors, its temperatures of decomposition were a mean 219 K from the published ones (42% of the absolute temperature; +162 K with its sign), or 120 K (23%; +40 K) if their carbon can become graphite, against 85 K for guessing their median. Many of the published ones are only upper bounds, and one is disputed. On the old cases, which are no test of the changes, it grew the metal in 19 of the 24 that did (RPBE in 4, and rev-vdW-DF2 in 2 if every adsorbate crowds every other), and wrongly in 3 of the 11 that didn't. It was off by 78 K (16%; +58 K) in 18 lowest reported temperatures of growth, against 47 K for guessing, and by 267 K (50%; +255 K) in 8 of decomposition, or 126 K (24%; +37 K) with graphite, against 86 K. Temperatures outside 50 to 650 °C count as those ends, and without graphite 9 of the 15 precursors didn't decompose below 650 °C. Most of the processes that grew the metal burn the ligands of Ru, Rh or Ir, and none confirms the model's growth from a chloride, or of a silicide or an aluminide.", "Against the tabulated enthalpies of 26 whole reactions of 12 precursors (halides, carbonyls and RuO₄), for each molecule of precursor, the mean absolute error was 1.57 eV (47% of the mean size) in rev-vdW-DF2, 1.59 (47%) in r²SCAN+rVV10, 1.94 (57%) in optB88-vdW and 1.76 (52%) in RPBE. Every one was too far uphill in every method, so the methods' spread doesn't show this error. VASP repeated three of them in all but RPBE, and was a further 0.05 to 0.36 eV uphill (2% to 13% of the error). In rev-vdW-DF2, 93 differences between them of over 0.3 eV (5.1 on average) were 15% off, and 95% had the right sign. So rev-vdW-DF2 missed our pass mark (0.5 eV and 15%). For 3 that burn two precursors' ligands, the mean absolute error was 5.53 eV (8.9% of the mean size) in rev-vdW-DF2, 4.46 (7.1%) in r²SCAN+rVV10, 5.67 (9.1%) in optB88-vdW and 4.88 (7.8%) in RPBE. So rev-vdW-DF2 missed our pass mark (the same).", "Against 15 barriers of small molecules on Ru, Rh, Ir and NiAl, derived from measurements (three are those of functionals that match molecular beams, one of them RPBE), the mean absolute error was 0.41 eV (46% of the mean size) in rev-vdW-DF2, 0.50 (55%) in r²SCAN+rVV10, 0.35 (39%) in optB88-vdW and 0.16 (18%) in RPBE. On average rev-vdW-DF2 put the 7 from the gas 0.56 eV (77%) too low, the 5 splittings on the surface 0.29 eV (31%) too low and the 3 recombinations 0.28 eV (22%) too high. In rev-vdW-DF2, 29 differences between them of over 0.2 eV (0.87 on average) were 58% off, and 86% had the right sign. So rev-vdW-DF2 missed our pass mark (0.2 eV and 25%, with differences under 50% off and 85% right in sign). RPBE met it. Trends between faces are barely tested. No measured case had a halogen, a precursor or a large ligand, or was on Mo or a silicide.", "Against 9 binding energies of H, O and small molecules on Ru, Rh and Ir, derived from measurements, the mean absolute error was 0.33 eV (29% of the mean size) in rev-vdW-DF2, 0.49 (43%) in r²SCAN+rVV10, 0.33 (29%) in optB88-vdW and 0.29 (25%) in RPBE. In rev-vdW-DF2, all of them were too strong. RPBE's error is mostly that of NH₃ and two alkanes, which it binds too weakly or not at all. In rev-vdW-DF2, 7 differences between them of over 0.2 eV (0.61 on average) were 25% off, and 100% had the right sign. So rev-vdW-DF2 missed our pass mark (0.2 eV and 25%, with differences under 50% off and 85% right in sign). Trends between faces are barely tested. No measured case had a halogen, a precursor or a large ligand, or was on Mo or a compound."], "this_network": {"fragments": 102, "steps": {"with a saddle": 144, "with no saddle on their lowest proposed path": 1, "with an estimated top": 3}, "layers": 13}, "how_steps_are_given": "Each functional's list is the reaction energy and the barrier (electronic, in eV), and log10 of the rate constant per second at 200, 300 and 400 °C. All are for the bare face, and count from reactants that lie apart, so crowding changes them. A rate is the constant times each reactant's coverage, and a landing's is for one site at its dose's pressure. The bonds and the prefactor are rev-vdW-DF2's, and the prefactor goes with the electronic barrier at 300 °C. The lists of fastest steps rank only scissions, chosen transfers and desorption, and not additions or most other reverse steps, which may be faster.", "cycle": {"simulation": "rev-vdW-DF2's at 500 °C", "outcome": "self-limited growth, with solid C favoured", "its last cycle's balance for each Ir atom, to two figures, without traces but with side reactions, which an endless supply of gas can make huge": "Ir(MeCp)(cod)(g) + 120000 (CH3)2NNH2(g) → Ir(s) + 0.71 HN(CH3)2(g) + 75000 CH3NCH2(g) + 0.56 N2H4(g) + 1.4 CH2NH(g) + 0.093 C2H2(g) + 0.19 NHNH(g) + 83000 HCN(g) + 210000 H2(g) + 30000 N2(g) + 15000 NH3(g)", "route": "One closed route along that cycle's net flows, for one unit of Ir. Others run beside it, so its net reaction needn't be the balance.", "net": {"reaction": "Ir(MeCp)(cod)(g) + 14 (CH3)2NNH2(g) → Ir(s) + 14 CH3NCH2(g) + 14 HCN(g) + 47/2 H2(g)", "electronic energy, and free energy at 200, 300 and 400 °C with each gas at 1 bar, in eV": {"rev-vdW-DF2": [26.17, -6.31, -11.64, -17.06], "r²SCAN+rVV10": [29.96, -2.52, -7.85, -13.27], "optB88-vdW": [23.97, -8.5, -13.84, -19.25], "RPBE": [19.65, -12.83, -18.17, -23.58]}, "agreement": "The functionals agree on the sign at 300 °C, where they differ by up to 10.32 eV, or 80% of its mean size.", "by_other_methods": {"about": "Enthalpy at 298 K, partly from measurement. The gases and the solid's free atoms are in each method, in Gaussians, with rev-vdW-DF2's vibrations. The atoms condense by their elements' measured enthalpies of sublimation (CRC Handbook, 2000), and a compound forms from its elements in rev-vdW-DF2. It has no spin–orbit coupling, whose lowering of a heavy atom would put deposition further downhill. No rate or simulation uses it. Against the tabulated enthalpies of 12 reductions of gaseous halides and oxides by H₂, the mean absolute error was 0.46 eV (20% of the mean size) in ωB97M-V, 0.55 (23%) in ωB97M(2) and 0.35 (15%) in CCSD(T). So ωB97M-V missed our pass mark (0.5 eV and 15%). On the 26 reactions by which the slabs' methods were checked, the mean absolute error was 0.72 eV (21% of the mean size) in ωB97M-V, 0.85 (25%) in ωB97M(2) and 0.32 (9.4%) in CCSD(T). On the 3 that burn ligands, the mean absolute error was 1.68 eV (2.7% of the mean size) in ωB97M-V, 1.68 (2.7%) in ωB97M(2) and 0.32 (2.1%) in CCSD(T) (on the 1 that gave a value). No scored case had Rh or Ir.", "enthalpy_at_25_°C_eV": {"CCSD(T)": 17.04, "ωB97M-V": 19.81, "ωB97M(2)": 19.29}}}, "doses": [{"dose": "Ir(MeCp)(cod)", "sum": "Ir(MeCp)(cod)(g) + 2 N* → Ir(s) + 3 CCHCHC* + 2 HCN(g) + 11/2 H2(g)", "steps": [{"step": "Ir(MeCp)(cod)(g) → Ir(MeCp)(cod)*", "rev-vdW-DF2": [-1.29, 0.0, 3.6, 3.6, 3.5], "r²SCAN+rVV10": [-1.65, 0.0, 3.6, 3.6, 3.5], "optB88-vdW": [-1.37, 0.0, 3.6, 3.6, 3.5], "RPBE": [0.44, 0.44, -6.0, -5.1, -4.5]}, {"step": "Ir(MeCp)(cod)* → Ir(cyclo[CCH2CH2CHCHCH2CH2CH])(MeCp)* + H*", "note": "Its lowest proposed path had no saddle. Any further barrier is the height of a pose on that path over the lowest one.", "rev-vdW-DF2": [-2.64, 10.0, 10.4, 10.7], "r²SCAN+rVV10": [-3.0, 0.13, 12.0, 12.0, 12.1], "optB88-vdW": [-2.48, 0.55, 7.5, 8.3, 8.9], "RPBE": [-1.18, 1.57, -3.4, -0.6, 1.3], "log10_prefactor": 13.1}, {"step": "Ir(cyclo[CCH2CH2CHCHCH2CH2CH])(MeCp)* → Ir(MeCp)* + cyclo[CCH2CH2CHCHCH2CH2CH]*", "note": "Its top isn't a converged saddle, but is held where a learned potential's was.", "rev-vdW-DF2": [0.08, 1.78, -4.5, -1.2, 1.1], "r²SCAN+rVV10": [0.06, 1.84, -5.1, -1.7, 0.7], "optB88-vdW": [0.09, 1.72, -3.8, -0.7, 1.6], "RPBE": [-0.41, 1.53, -1.9, 0.9, 2.9], "log10_prefactor": 14.4}, {"step": "cyclo[CCH2CH2CHCHCH2CH2CH]* → cyclo[CCH2CH2CHCCH2CH2CH]* + H*", "rev-vdW-DF2": [-0.47, 0.14, 12.6, 12.7, 12.7], "r²SCAN+rVV10": [-0.57, 0.07, 13.0, 13.1, 13.1], "optB88-vdW": [-0.37, 0.25, 11.4, 11.7, 11.8], "RPBE": [-0.28, 0.3, 10.9, 11.2, 11.5], "bonds_at_the_saddle": "C–H 1.40 Å", "log10_prefactor": 13.9}, {"step": "cyclo[CCH2CH2CHCCH2CH2CH]* → cyclo[CCH2CH2CHCCHCH2CH]* + H*", "rev-vdW-DF2": [-0.38, 0.32, 10.5, 11.0, 11.3], "r²SCAN+rVV10": [-0.43, 0.3, 10.7, 11.1, 11.4], "optB88-vdW": [-0.33, 0.41, 9.6, 10.2, 10.7], "RPBE": [-0.3, 0.4, 9.7, 10.3, 10.7], "bonds_at_the_saddle": "C–H 1.51 Å", "log10_prefactor": 13.8}, {"step": "cyclo[CCH2CH2CHCCHCH2CH]* → cyclo[CCCH2CH2CCHCH2CH]* + H*", "rev-vdW-DF2": [-0.29, 0.32, 10.6, 11.1, 11.4], "r²SCAN+rVV10": [-0.42, 0.21, 11.7, 12.0, 12.2], "optB88-vdW": [-0.24, 0.41, 9.7, 10.3, 10.8], "RPBE": [-0.27, 0.36, 10.2, 10.8, 11.2], "bonds_at_the_saddle": "C–H 1.46 Å", "log10_prefactor": 13.9}, {"step": "cyclo[CCCH2CH2CCHCH2CH]* → cyclo[CCCH2CH2CCCH2CH]* + H*", "rev-vdW-DF2": [-0.07, 0.69, 6.9, 8.0, 8.8], "r²SCAN+rVV10": [-0.18, 0.62, 7.6, 8.6, 9.3], "optB88-vdW": [-0.02, 0.77, 6.0, 7.3, 8.2], "RPBE": [-0.04, 0.74, 6.3, 7.5, 8.4], "bonds_at_the_saddle": "C–H 1.39 Å", "log10_prefactor": 14.0}, {"step": "cyclo[CCCH2CH2CCCH2CH]* → CCH2CH2CCCH2CHC*", "rev-vdW-DF2": [-0.8, 1.03, 2.8, 4.6, 5.9], "r²SCAN+rVV10": [-0.93, 1.01, 2.9, 4.7, 6.0], "optB88-vdW": [-0.78, 1.07, 2.3, 4.3, 5.6], "RPBE": [-0.93, 1.03, 2.8, 4.6, 5.9], "bonds_at_the_saddle": "C–C 1.93 Å", "log10_prefactor": 13.6}, {"step": "CCH2CH2CCCH2CHC* → CCH2CH2CCCHCHC* + H*", "rev-vdW-DF2": [0.07, 1.09, 3.6, 5.4, 6.6], "r²SCAN+rVV10": [0.11, 1.2, 2.4, 4.3, 5.7], "optB88-vdW": [0.02, 1.11, 3.4, 5.1, 6.4], "RPBE": [0.02, 1.12, 3.2, 5.0, 6.3], "bonds_at_the_saddle": "C–H 1.46 Å", "log10_prefactor": 14.9}, {"step": "CCH2CH2CCCHCHC* → CCH2CH2C* + CCHCHC*", "rev-vdW-DF2": [-0.35, 1.54, -2.4, 0.3, 2.3], "r²SCAN+rVV10": [-0.51, 1.61, -3.2, -0.3, 1.7], "optB88-vdW": [-0.17, 1.6, -3.1, -0.3, 1.8], "RPBE": [-0.23, 1.59, -3.0, -0.1, 1.9], "bonds_at_the_saddle": "C–C 1.94 Å", "log10_prefactor": 13.9}, {"step": "Ir(MeCp)* → Ir(cyclo[C(CH2)CHCHCHCH])* + H*", "rev-vdW-DF2": [0.12, 0.96, 3.4, 4.9, 6.0], "r²SCAN+rVV10": [0.01, 1.03, 2.7, 4.4, 5.5], "optB88-vdW": [0.18, 0.98, 3.2, 4.8, 5.9], "RPBE": [0.49, 1.1, 1.9, 3.7, 5.0], "bonds_at_the_saddle": "C–H 1.94 Å", "log10_prefactor": 13.4}, {"step": "Ir(cyclo[C(CH2)CHCHCHCH])* → Ir* + cyclo[C(CH2)CHCHCHCH]*", "rev-vdW-DF2": [0.07, 1.01, 1.9, 3.5, 4.7], "r²SCAN+rVV10": [0.05, 1.06, 1.4, 3.1, 4.4], "optB88-vdW": [0.14, 1.14, 0.5, 2.4, 3.8], "RPBE": [0.63, 1.66, -5.0, -2.1, -0.1], "bonds_at_the_saddle": "Ir–C 2.20 Å", "log10_prefactor": 12.5}, {"step": "cyclo[C(CH2)CHCHCHCH]* → cyclo[C(CH)CHCHCHCH]* + H*", "rev-vdW-DF2": [0.59, 1.1, 2.6, 4.4, 5.7], "r²SCAN+rVV10": [0.54, 1.11, 2.6, 4.4, 5.7], "optB88-vdW": [0.68, 1.21, 1.4, 3.4, 4.9], "RPBE": [0.67, 1.19, 1.7, 3.7, 5.1], "bonds_at_the_saddle": "C–H 1.51 Å", "log10_prefactor": 14.1}, {"step": "cyclo[C(CH)CHCHCHCH]* → cyclo[C(C)CHCHCHCH]* + H*", "rev-vdW-DF2": [0.02, 0.63, 7.7, 8.7, 9.4], "r²SCAN+rVV10": [-0.04, 0.61, 8.0, 8.9, 9.6], "optB88-vdW": [0.08, 0.71, 6.9, 8.0, 8.8], "RPBE": [0.07, 0.69, 7.1, 8.2, 9.0], "bonds_at_the_saddle": "C–H 1.49 Å", "log10_prefactor": 14.3}, {"step": "cyclo[C(C)CHCHCHCH]* → cyclo[C(C)CCHCHCH]* + H*", "rev-vdW-DF2": [0.34, 0.98, 4.6, 6.3, 7.4], "r²SCAN+rVV10": [0.34, 1.02, 4.2, 5.9, 7.1], "optB88-vdW": [0.28, 0.96, 4.9, 6.5, 7.6], "RPBE": [0.17, 0.84, 6.1, 7.5, 8.5], "bonds_at_the_saddle": "C–H 1.47 Å", "log10_prefactor": 14.9}, {"step": "cyclo[C(C)CCHCHCH]* → CCHCHCHCC*", "rev-vdW-DF2": [-0.29, 0.95, 4.1, 5.8, 7.0], "r²SCAN+rVV10": [-0.3, 1.03, 3.2, 5.1, 6.4], "optB88-vdW": [-0.37, 0.93, 4.3, 6.0, 7.2], "RPBE": [-0.51, 0.8, 5.7, 7.1, 8.2], "bonds_at_the_saddle": "C–C 1.96 Å", "log10_prefactor": 14.2}, {"step": "CCHCHCHCC* → CCHCHCHC* + C*", "rev-vdW-DF2": [-0.56, 0.9, 4.0, 5.6, 6.7], "r²SCAN+rVV10": [-0.75, 0.92, 3.8, 5.4, 6.6], "optB88-vdW": [-0.4, 1.0, 3.0, 4.8, 6.0], "RPBE": [-0.23, 1.04, 2.5, 4.4, 5.7], "bonds_at_the_saddle": "C–C 1.92 Å", "log10_prefactor": 13.5}, {"step": "CCHCHCHC* → CHCHCHC* + C*", "rev-vdW-DF2": [0.59, 1.66, -4.9, -1.9, 0.2], "r²SCAN+rVV10": [0.45, 1.64, -4.8, -1.8, 0.3], "optB88-vdW": [0.71, 1.67, -5.1, -2.1, 0.1], "RPBE": [0.73, 1.72, -5.6, -2.5, -0.3], "bonds_at_the_saddle": "C–C 2.58 Å", "log10_prefactor": 12.6}, {"step": "CCH2CH2C* → CCH2CHC* + H*", "rev-vdW-DF2": [0.28, 0.99, 3.7, 5.4, 6.5], "r²SCAN+rVV10": [0.16, 0.93, 4.4, 5.9, 6.9], "optB88-vdW": [0.35, 1.08, 2.8, 4.6, 5.9], "RPBE": [0.43, 1.15, 2.1, 4.0, 5.3], "bonds_at_the_saddle": "C–H 1.63 Å", "log10_prefactor": 14.1}, {"step": "CCH2CHC* → CCHCHC* + H*", "rev-vdW-DF2": [-0.14, 0.8, 5.8, 7.1, 8.0], "r²SCAN+rVV10": [-0.23, 0.75, 6.4, 7.6, 8.4], "optB88-vdW": [-0.08, 0.9, 4.8, 6.2, 7.3], "RPBE": [-0.02, 0.93, 4.5, 6.0, 7.0], "bonds_at_the_saddle": "C–H 1.47 Å", "log10_prefactor": 14.1}, {"step": "CHCHCHC* → CCHCHC* + H*", "rev-vdW-DF2": [-0.28, 0.32, 11.0, 11.4, 11.7], "r²SCAN+rVV10": [-0.36, 0.27, 11.6, 11.9, 12.1], "optB88-vdW": [-0.21, 0.43, 9.9, 10.5, 11.0], "RPBE": [-0.22, 0.39, 10.3, 10.8, 11.2], "bonds_at_the_saddle": "C–H 1.46 Å", "log10_prefactor": 14.3}, {"step": "C* + N* → CN*", "times": "2", "rev-vdW-DF2": [0.52, 2.03, -7.8, -4.0, -1.4], "r²SCAN+rVV10": [0.6, 2.18, -9.3, -5.3, -2.5], "optB88-vdW": [0.37, 2.03, -7.7, -4.0, -1.4], "RPBE": [0.28, 1.96, -7.0, -3.4, -0.8], "bonds_at_the_saddle": "C–N 1.79 Å", "log10_prefactor": 13.8}, {"step": "CN* + H* → HCN*", "times": "2", "rev-vdW-DF2": [-0.1, 0.95, 2.7, 4.4, 5.6], "r²SCAN+rVV10": [0.01, 1.07, 1.4, 3.3, 4.7], "optB88-vdW": [-0.05, 1.04, 1.8, 3.6, 4.9], "RPBE": [-0.02, 1.02, 2.0, 3.8, 5.1], "bonds_at_the_saddle": "C–H 1.32 Å", "log10_prefactor": 12.8}, {"step": "HCN* → HCN(g)", "times": "2", "rev-vdW-DF2": [1.42, 1.42, 2.4, 5.0, 6.7], "r²SCAN+rVV10": [1.67, 1.67, -0.2, 2.8, 4.9], "optB88-vdW": [1.27, 1.27, 3.9, 6.2, 7.8], "RPBE": [0.67, 0.67, 10.3, 11.5, 12.3], "log10_prefactor": 17.4}, {"step": "2 H* → H2*", "times": "11/2", "rev-vdW-DF2": [0.96, 1.01, 4.0, 6.0, 7.3], "r²SCAN+rVV10": [1.18, 1.19, 2.2, 4.4, 6.0], "optB88-vdW": [0.88, 0.95, 4.7, 6.5, 7.8], "RPBE": [0.77, 0.93, 4.9, 6.7, 7.9], "bonds_at_the_saddle": "H–H 0.76 Å", "log10_prefactor": 14.9}, {"step": "H2* → H2(g)", "times": "11/2", "rev-vdW-DF2": [0.05, 0.05, 11.1, 11.0, 11.0], "r²SCAN+rVV10": [0.06, 0.06, 11.0, 10.9, 10.9], "optB88-vdW": [0.06, 0.06, 11.0, 10.9, 10.9], "RPBE": [-0.02, 0.0, 11.8, 11.6, 11.5], "log10_prefactor": 11.4}, {"step": "Ir* → Ir(s)", "reaction_energy_eV": {"rev-vdW-DF2": -1.83, "r²SCAN+rVV10": -1.93, "optB88-vdW": -1.73, "RPBE": -1.72}}]}, {"dose": "(CH3)2NNH2", "sum": "14 (CH3)2NNH2(g) + 3 CCHCHC* → 14 CH3NCH2(g) + 12 HCN(g) + 18 H2(g) + 2 N*", "steps": [{"step": "(CH3)2NNH2(g) → (CH3)2NNH2*", "times": "14", "rev-vdW-DF2": [-1.85, 0.0, 5.0, 5.0, 4.9], "r²SCAN+rVV10": [-2.19, 0.0, 5.0, 5.0, 4.9], "optB88-vdW": [-1.83, 0.0, 5.0, 5.0, 4.9], "RPBE": [-0.47, 0.0, 3.8, 3.1, 2.7]}, {"step": "(CH3)2NNH2* → N(CH3)2* + NH2*", "times": "14", "rev-vdW-DF2": [-0.88, 0.2, 11.5, 11.8, 12.0], "r²SCAN+rVV10": [-0.96, 0.29, 10.6, 11.0, 11.3], "optB88-vdW": [-0.86, 0.17, 11.9, 12.1, 12.2], "RPBE": [-0.81, 0.2, 11.5, 11.8, 12.0], "bonds_at_the_saddle": "N–N 1.90 Å", "log10_prefactor": 13.5}, {"step": "CCHCHC* → CHCHC* + C*", "times": "3", "rev-vdW-DF2": [0.53, 1.65, -3.9, -0.9, 1.2], "r²SCAN+rVV10": [0.42, 1.69, -4.3, -1.3, 0.9], "optB88-vdW": [0.54, 1.65, -4.0, -0.9, 1.2], "RPBE": [0.57, 1.69, -4.3, -1.2, 0.9], "bonds_at_the_saddle": "C–C 2.13 Å", "log10_prefactor": 13.6}, {"step": "N(CH3)2* → CH3NCH2* + H*", "times": "14", "rev-vdW-DF2": [-0.54, 0.39, 9.7, 10.3, 10.7], "r²SCAN+rVV10": [-0.6, 0.35, 10.1, 10.6, 10.9], "optB88-vdW": [-0.48, 0.48, 8.7, 9.5, 10.0], "RPBE": [-0.46, 0.46, 8.9, 9.6, 10.1], "bonds_at_the_saddle": "C–H 1.40 Å", "log10_prefactor": 13.6}, {"step": "CH3NCH2* → CH3NCH2(g)", "times": "14", "rev-vdW-DF2": [1.98, 1.98, -1.9, 1.6, 4.1], "r²SCAN+rVV10": [2.27, 2.27, -4.9, -0.9, 1.9], "optB88-vdW": [1.9, 1.9, -1.1, 2.3, 4.6], "RPBE": [0.85, 0.85, 10.2, 11.6, 12.6], "log10_prefactor": 19.0}, {"step": "CHCHC* → CHC* + CH*", "times": "3", "rev-vdW-DF2": [0.0, 1.27, 0.6, 2.9, 4.5], "r²SCAN+rVV10": [-0.08, 1.32, 0.2, 2.5, 4.1], "optB88-vdW": [0.05, 1.3, 0.4, 2.7, 4.3], "RPBE": [0.01, 1.29, 0.5, 2.8, 4.4], "bonds_at_the_saddle": "C–C 2.00 Å", "log10_prefactor": 14.1}, {"step": "CHC* → CH* + C*", "times": "3", "rev-vdW-DF2": [-0.72, 0.72, 5.1, 6.4, 7.3], "r²SCAN+rVV10": [-0.79, 0.73, 5.1, 6.4, 7.3], "optB88-vdW": [-0.68, 0.74, 5.0, 6.3, 7.2], "RPBE": [-0.65, 0.76, 4.8, 6.1, 7.1], "bonds_at_the_saddle": "C–C 2.29 Å", "log10_prefactor": 12.8}, {"step": "NH2* → NH* + H*", "times": "14", "rev-vdW-DF2": [-0.21, 1.04, 3.8, 5.5, 6.6], "r²SCAN+rVV10": [-0.25, 1.05, 3.7, 5.4, 6.6], "optB88-vdW": [-0.19, 1.1, 3.2, 5.0, 6.2], "RPBE": [-0.15, 1.13, 2.9, 4.7, 6.0], "bonds_at_the_saddle": "N–H 1.36 Å", "log10_prefactor": 14.6}, {"step": "NH* → H* + N*", "times": "14", "rev-vdW-DF2": [0.21, 1.19, 2.1, 4.1, 5.5], "r²SCAN+rVV10": [0.14, 1.21, 2.0, 4.0, 5.4], "optB88-vdW": [0.23, 1.24, 1.6, 3.7, 5.1], "RPBE": [0.23, 1.2, 2.1, 4.1, 5.5], "bonds_at_the_saddle": "N–H 1.41 Å", "log10_prefactor": 14.6}, {"step": "CH* + N* → HCN*", "times": "6", "rev-vdW-DF2": [0.89, 1.75, -5.2, -1.9, 0.4], "r²SCAN+rVV10": [0.99, 1.85, -6.3, -2.8, -0.4], "optB88-vdW": [0.82, 1.75, -5.2, -2.0, 0.3], "RPBE": [0.8, 1.7, -4.7, -1.5, 0.7], "bonds_at_the_saddle": "C–N 1.71 Å", "log10_prefactor": 13.5}, {"step": "C* + N* → CN*", "times": "6", "values": "as above"}, {"step": "CN* + H* → HCN*", "times": "6", "values": "as above"}, {"step": "HCN* → HCN(g)", "times": "12", "values": "as above"}, {"step": "2 H* → H2*", "times": "18", "values": "as above"}, {"step": "H2* → H2(g)", "times": "18", "values": "as above"}]}]}, "competing_reactions": {"fastest_steps_of_each_reactant_and_ligand": {"Ir(MeCp)(cod)*": [{"step": "Ir(MeCp)(cod)* → Ir(cyclo[CCH2CH2CHCHCH2CH2CH])(MeCp)* + H*", "values": "as above"}, {"step": "Ir(MeCp)(cod)* → Ir(cyclo[C(CH2)CHCHCHCH])(cod)* + H*", "rev-vdW-DF2": [-2.85, 0.61, 6.8, 7.9, 8.7], "r²SCAN+rVV10": [-3.22, 0.57, 7.2, 8.2, 8.9], "optB88-vdW": [-2.68, 0.7, 5.8, 7.1, 8.0], "RPBE": [-1.47, 0.61, 6.7, 7.9, 8.6], "bonds_at_the_saddle": "C–H 1.43 Å", "log10_prefactor": 13.2}, {"step": "Ir(MeCp)(cod)* → Ir(MeCp)(cod)(g)", "rev-vdW-DF2": [1.29, 1.29, 4.1, 6.5, 8.2], "r²SCAN+rVV10": [1.65, 1.65, 0.3, 3.4, 5.6], "optB88-vdW": [1.37, 1.37, 3.3, 5.9, 7.6], "RPBE": [-0.44, 0.0, 13.0, 13.1, 13.1], "log10_prefactor": 17.9}], "(CH3)2NNH2*": [{"step": "(CH3)2NNH2* → N(CH3)2* + NH2*", "values": "as above"}, {"step": "(CH3)2NNH2* → CH3N(CH2)NH2* + H*", "rev-vdW-DF2": [-0.43, 0.74, 7.0, 8.1, 8.9], "r²SCAN+rVV10": [-0.52, 0.77, 6.7, 7.9, 8.7], "optB88-vdW": [-0.35, 0.8, 6.3, 7.6, 8.4], "RPBE": [-0.29, 0.68, 7.5, 8.6, 9.3], "bonds_at_the_saddle": "C–H 1.52 Å", "log10_prefactor": 14.6}, {"step": "(CH3)2NNH2* → (CH3)2NNH2(g)", "rev-vdW-DF2": [1.85, 1.85, -0.4, 2.8, 5.0], "r²SCAN+rVV10": [2.19, 2.19, -4.1, -0.2, 2.4], "optB88-vdW": [1.83, 1.83, -0.2, 3.0, 5.2], "RPBE": [0.47, 0.47, 13.0, 13.1, 13.1], "log10_prefactor": 19.0}], "(MeCp)*": [{"step": "(MeCp)* → cyclo[C(CH2)CHCHCHCH]* + H*", "rev-vdW-DF2": [-0.49, 0.51, 9.1, 9.9, 10.4], "r²SCAN+rVV10": [-0.62, 0.43, 9.9, 10.5, 11.0], "optB88-vdW": [-0.43, 0.61, 8.0, 9.0, 9.6], "RPBE": [-0.32, 0.66, 7.5, 8.5, 9.3], "bonds_at_the_saddle": "C–H 1.38 Å", "log10_prefactor": 14.3}], "cod*": [{"step": "cod* → cyclo[CCH2CH2CHCHCH2CH2CH]* + H*", "rev-vdW-DF2": [-0.43, 0.13, 12.6, 12.6, 12.6], "r²SCAN+rVV10": [-0.46, 0.09, 13.0, 12.9, 12.9], "optB88-vdW": [-0.35, 0.25, 11.3, 11.5, 11.7], "RPBE": [-0.35, 0.22, 11.5, 11.8, 11.9], "bonds_at_the_saddle": "C–H 1.46 Å", "log10_prefactor": 13.7}, {"step": "cod* → cod(g)", "rev-vdW-DF2": [2.07, 2.07, -2.9, 0.9, 3.6], "r²SCAN+rVV10": [2.54, 2.54, -7.9, -3.2, 0.1], "optB88-vdW": [1.95, 1.95, -1.6, 2.0, 4.5], "RPBE": [-0.05, 0.0, 13.0, 13.1, 13.1], "log10_prefactor": 19.2}]}, "the_precursor_alone": {"about": "One dose and purge of the precursor on the clean face at 400 °C, in rev-vdW-DF2's simulation.", "gases_given_off_less_taken_up_per_nm2": {"H2(g)": 7.5, "Ir(MeCp)(cod)(g)": -1.3, "cyclo[C(CH2)CHCHCHCH](g)": 0.049}, "left_on_each_nm2": {"CCHCHC*": 2.9, "CCHCHCHC*": 1.3}, "one_of_its_routes": "Ir(MeCp)(cod)(g) → Ir(s) + CCHCHCHC* + 9/4 CCHCHC* + 23/4 H2(g)", "steps": [{"step": "Ir(MeCp)(cod)(g) → Ir(MeCp)(cod)*", "values": "as above"}, {"step": "Ir(MeCp)(cod)* → Ir(cyclo[CCH2CH2CHCHCH2CH2CH])(MeCp)* + H*", "values": "as above"}, {"step": "Ir(cyclo[CCH2CH2CHCHCH2CH2CH])(MeCp)* → Ir(MeCp)* + cyclo[CCH2CH2CHCHCH2CH2CH]*", "values": "as above"}, {"step": "cyclo[CCH2CH2CHCHCH2CH2CH]* → cyclo[CCH2CH2CHCCH2CH2CH]* + H*", "values": "as above"}, {"step": "cyclo[CCH2CH2CHCCH2CH2CH]* → cyclo[CCH2CH2CHCCHCH2CH]* + H*", "values": "as above"}, {"step": "cyclo[CCH2CH2CHCCHCH2CH]* → cyclo[CCCH2CH2CCHCH2CH]* + H*", "values": "as above"}, {"step": "cyclo[CCCH2CH2CCHCH2CH]* → cyclo[CCCH2CH2CCCH2CH]* + H*", "values": "as above"}, {"step": "cyclo[CCCH2CH2CCCH2CH]* → CCH2CH2CCCH2CHC*", "values": "as above"}, {"step": "CCH2CH2CCCH2CHC* → CCH2CH2CCCHCHC* + H*", "values": "as above"}, {"step": "CCH2CH2CCCHCHC* → CCH2CH2C* + CCHCHC*", "values": "as above"}, {"step": "Ir(MeCp)* → Ir(cyclo[C(CH2)CHCHCHCH])* + H*", "values": "as above"}, {"step": "Ir(cyclo[C(CH2)CHCHCHCH])* → Ir* + cyclo[C(CH2)CHCHCHCH]*", "values": "as above"}, {"step": "cyclo[C(CH2)CHCHCHCH]* → cyclo[C(CH)CHCHCHCH]* + H*", "values": "as above"}, {"step": "cyclo[C(CH)CHCHCHCH]* → cyclo[C(C)CHCHCHCH]* + H*", "values": "as above"}, {"step": "cyclo[C(C)CHCHCHCH]* → cyclo[C(C)CCHCHCH]* + H*", "values": "as above"}, {"step": "cyclo[C(C)CCHCHCH]* → CCHCHCHCC*", "values": "as above"}, {"step": "CCHCHCHCC* → CCHCHCHC* + C*", "values": "as above"}, {"step": "CCH2CH2C* → CCH2CHC* + H*", "values": "as above"}, {"step": "CCH2CHC* → CCHCHC* + H*", "values": "as above"}, {"step": "C* + H* → CH*", "times": "1/2", "rev-vdW-DF2": [-0.47, 0.63, 6.5, 7.6, 8.4], "r²SCAN+rVV10": [-0.37, 0.68, 6.0, 7.2, 8.1], "optB88-vdW": [-0.5, 0.66, 6.2, 7.3, 8.2], "RPBE": [-0.54, 0.62, 6.6, 7.7, 8.5], "bonds_at_the_saddle": "C–H 1.53 Å", "log10_prefactor": 13.2}, {"step": "CH* + C* → CHC*", "times": "1/4", "rev-vdW-DF2": [0.72, 1.44, -2.3, 0.4, 2.3], "r²SCAN+rVV10": [0.79, 1.53, -3.2, -0.4, 1.6], "optB88-vdW": [0.68, 1.41, -2.0, 0.6, 2.5], "RPBE": [0.65, 1.41, -2.0, 0.7, 2.5], "bonds_at_the_saddle": "C–C 2.29 Å", "log10_prefactor": 13.0}, {"step": "CHC* + CH* → CHCHC*", "times": "1/4", "rev-vdW-DF2": [0.0, 1.27, -0.5, 1.8, 3.4], "r²SCAN+rVV10": [0.08, 1.4, -1.9, 0.7, 2.5], "optB88-vdW": [-0.05, 1.25, -0.3, 2.0, 3.6], "RPBE": [-0.01, 1.27, -0.6, 1.8, 3.4], "bonds_at_the_saddle": "C–C 2.00 Å", "log10_prefactor": 13.0}, {"step": "CHCHC* + C* → CCHCHC*", "times": "1/4", "rev-vdW-DF2": [-0.53, 1.12, 1.2, 3.2, 4.7], "r²SCAN+rVV10": [-0.42, 1.27, -0.4, 1.9, 3.6], "optB88-vdW": [-0.54, 1.12, 1.2, 3.3, 4.7], "RPBE": [-0.57, 1.12, 1.2, 3.3, 4.7], "bonds_at_the_saddle": "C–C 2.13 Å", "log10_prefactor": 13.1}, {"step": "2 H* → H2*", "times": "23/4", "values": "as above"}, {"step": "H2* → H2(g)", "times": "23/4", "values": "as above"}, {"step": "Ir* → Ir(s)", "values": "as above"}]}, "by_thermodynamics": {"about": "Each reactant's most favourable overall reaction by itself or with the film, whatever its rate, among the calculated solids and this network's gases, by rev-vdW-DF2's free energy at 300 °C.", "Ir(MeCp)(cod)": {"reaction": "Ir(MeCp)(cod)(g) → Ir(s) + 37/4 C(s) + 19/4 CH4(g)", "electronic energy, and free energy at 200, 300 and 400 °C with each gas at 1 bar, in eV": {"rev-vdW-DF2": [-5.68, -8.34, -8.84, -9.31], "r²SCAN+rVV10": [-5.86, -8.53, -9.02, -9.5], "optB88-vdW": [-5.87, -8.53, -9.03, -9.5], "RPBE": [-5.0, -7.67, -8.16, -8.64]}, "agreement": "The functionals agree on the sign at 300 °C, where they differ by up to 0.87 eV, or 10% of its mean size."}, "(CH3)2NNH2": {"reaction": "(CH3)2NNH2(g) → N2(g) + 2 CH4(g)", "electronic energy, and free energy at 200, 300 and 400 °C with each gas at 1 bar, in eV": {"rev-vdW-DF2": [-1.71, -3.26, -3.54, -3.81], "r²SCAN+rVV10": [-1.76, -3.32, -3.59, -3.87], "optB88-vdW": [-1.83, -3.38, -3.66, -3.94], "RPBE": [-2.3, -3.86, -4.13, -4.41]}, "agreement": "The functionals agree on the sign at 300 °C, where they differ by up to 0.59 eV, or 16% of its mean size."}}, "decomposition_in_the_gas": {"method": "Single points in Gaussian bases in our DFT code, on PBE0-D3(BJ) structures, for the single steps that a search with the learned potential OrbMol-v2 found likeliest. Saddles have transition-state theory's rates, and bonds that break without one a ceiling, from rejoining at every collision. The rates are for 10 Pa of the vapour in 100 Pa of N2, and are forward ones alone, so less is lost where the products rejoin. Surfaces, chains and routes of several steps aren't counted, and can be far faster. Against 5 measured rates of silanes' and aluminium alkyls' eliminations at high pressure, the rates were off by a mean factor of 18.1 in ωB97M-V, 19.8 in PBE0-D3(BJ) and 86.0 in r²SCAN-D4. As free-energy barriers, in ωB97M-V, 8 differences between them of over 0.2 eV (0.68 on average) were 29% off, and 100% had the right sign. So ωB97M-V missed our pass mark (tenfold, with differences under 50% off and 85% right in sign). No transition metal's rate was checked, nor the slowing at low pressure. These rates aren't in the simulation.", "Ir(MeCp)(cod)": {"fastest_at_400_°C": "Ir(MeCp)(cod) → Ir(cyclo[CH2CH2CHCHCH2CHCHCH])(MeCp) + H", "doubts": ["A cyclic diene can pass its hydrogens to the metal and on to another ligand, or lose them as H2, in several steps, which the total lacks."], "log10 of a ceiling on the calculated channels' forward rate per second at 200, 300 and 400 °C": {"ωB97M-V": [-23.8, -17.2, -12.4], "PBE0-D3(BJ)": [-21.4, -15.3, -10.9], "r²SCAN-D4": [-20.0, -14.2, -10.0], "ωB97M(2)": [-23.6, -16.8, -12.2]}}, "(CH3)2NNH2": {"fastest_at_400_°C": "(CH3)2NNH2 → N(CH3)2 + NH2", "log10 of a ceiling on the calculated channels' forward rate per second at 200, 300 and 400 °C": {"ωB97M-V": [-9.6, -4.9, -1.7], "PBE0-D3(BJ)": [-8.5, -4.0, -1.1], "r²SCAN-D4": [-6.3, -2.5, 0.1], "ωB97M(2)": [-10.2, -5.3, -2.0], "CCSD(T)": [-9.4, -4.7, -1.6]}}}}, "simulated_growth": {"about": "Simulated every 25 °C. Growth is the metal's atoms a nm² in the last cycle, and counts from 0.15. It's unlimited, as in chemical vapour deposition, if it's over 30 or if a dose of the precursor by itself still deposits over a quarter as much after 200 to 1,900 s of it, on the shared steps, which lack any traps or routes that this cycle's add. That deposit may then still be changing, by tenfold or more. What one reactant deposits otherwise is named at about that share, and etching is a net loss of the metal. Such rates assume an endless supply of gas. Self-limited growth needn't be saturated, since the cycle may clear the residues that stop a reactant by itself. A window is where growth is self-limited, the metal's share of the deposit is within 9 at.% of the film's, the precursor doesn't go on depositing with its residues, and no foreign solid is named. One is named only if it's favoured at the end of every dose (in unlimited growth, of the precursor's), among the elements and the incomplete set of compounds, nearly all binary, that were calculated. The face also has to hold over one atom a nm² of each of its foreign elements, even if only in whole ligands, so a solid may be favoured within a window too. Of several, the one that gains most for each of its atoms is named, though another may be more stable. Wherever growth passed those tests as self-limited, up to five cycles were also run with the precursor's dose 100 times as long, and likewise with that of any co-reactant with Al or Zn. The precursor's part of a deposit is its metal, and that co-reactant's is all the rest. Unless that part was then under 4.5 atoms a nm², or under 7.5 times the usual growth, whole runs followed with the dose 10 and 100 times as long, and one that swings gives its mean. A rise from one length to the next is steep if each usual dose's length adds over 0.15 atoms a nm², and over a quarter of the usual growth. Growth doesn't count as self-limited where that part passes 45 atoms a nm² (80 for the precursor on a metal, with a co-reactant of Si or B, or with one of Al or Zn where the precursor alone deposits under 0.15) with or after a steep rise, even if it then levels off. Where the hundredfold dose gave under 45, but over 13.5 and over 22.5 times the usual growth, a dose 1,000 times as long was run too, which counts only if its own rise is steep. All those runs start from the clean face, which a longer dose can poison sooner, so a rise can be missed. The amounts are given up to 400 °C, and not for the further runs. All four functionals put every checked deposition from a halide, a carbonyl or RuO4 too far uphill, by about half of its enthalpy's mean size, so a lack of growth, or etching, may be false even where they agree.", "doubt": "The precursor's carbon has no sink in the model's main runs, so any that stays shuts the face, and limits the growth by assumption. A lack of deposition by the precursor alone, or a window's upper end, is therefore no sign that it's stable. In the other limit, if its carbon can also become graphite with no barrier, which may be too easy, the precursor alone first goes on depositing at 400 °C in rev-vdW-DF2. Only bare C atoms and chains become graphite, so any other fragments can jam the face, and delay that by over 100 K. ", "rev-vdW-DF2": {"outcomes": {"50 to 475 °C": "no growth of Ir, with solid C favoured", "500 to 550 °C": "self-limited growth, with solid C favoured", "575 to 650 °C": "no growth of Ir, with solid C favoured"}, "°C": [100, 150, 200, 250, 300, 350, 400], "Ir in a cycle": [0, 0, 0, 0.0052, 0.025, 0, 0], "Ir from the precursor alone, with no sink for its carbon": [0, 0, 0, 0.013, 0, 0, 0], "Ir from the precursor alone, if its residues can form solids, and its carbon graphite, with no barrier": [0, 0, 0, 0.013, 0, 0, 0.7], "C left in broken ligands by its first dose": [12, 12, 12, 12, 15, 18, 18], "at_400_°C_where_the_cycles_give_no_growth": {"left_on_each_nm2": {"CCHCHC*": 3.0, "N*": 2.5, "CCHCHCHC*": 1.3}}}, "r²SCAN+rVV10": {"outcomes": {"50 to 500 °C": "no growth of Ir, with solid C favoured", "525 °C": "self-limited growth, with solid C favoured", "550 to 575 °C": "no growth of Ir, with solid C favoured", "600 to 650 °C": "self-limited growth, with solid C favoured"}, "°C": [100, 150, 200, 250, 300, 350, 400], "Ir in a cycle": [0, 0, 0, 0, 0.011, 0, 0], "Ir from the precursor alone, with no sink for its carbon": [0, 0, 0, 0, 0, 0, 0], "Ir from the precursor alone, if its residues can form solids, and its carbon graphite, with no barrier": [0, 0, 0, 0.005, 0, 0, 0.67], "still_changing_in_the_last_cycle": "525 °C", "C left in broken ligands by its first dose": [12, 12, 12, 12, 13, 18, 18], "at_400_°C_where_the_cycles_give_no_growth": {"left_on_each_nm2": {"N*": 5.1, "CCHCHC*": 2.9, "CCHCHCHC*": 1.3}, "most_limiting_step": "CH* + N* → HCN*, in the dose and purge of (CH3)2NNH2. Its barrier on the bare face is 1.85 eV. Made ten times faster both ways, it raises the growth a few cycles later from 7e-05 to 0.00016, the most of 45 tried that pile up no residue. Over the last 20 of 200 more cycles the mean growth is 0.0011 with that haste, and 7e-05 without."}}, "optB88-vdW": {"outcomes": {"50 to 650 °C": "no growth of Ir, with solid C favoured"}, "°C": [100, 150, 200, 250, 300, 350, 400], "Ir in a cycle": [0, 0, 0, 0, 0, 0, 0], "Ir from the precursor alone, with no sink for its carbon": [0, 0, 0, 0.015, 0, 0, 0], "Ir from the precursor alone, if its residues can form solids, and its carbon graphite, with no barrier": [0, 0, 0, 0.017, 0, 0, 0], "C left in broken ligands by its first dose": [12, 12, 12, 13, 19, 20, 20], "at_400_°C_where_the_cycles_give_no_growth": {"left_on_each_nm2": {"N*": 3.8, "CCHCHC*": 2.3, "CCHCHCHC*": 1.4, "CCH2CH2CCCHCHC*": 0.44}}}, "RPBE": {"outcomes": {"50 to 250 °C": "no growth of Ir, with solid C favoured", "275 to 650 °C": "no growth of Ir"}, "°C": [100, 150, 200, 250, 300, 350, 400], "Ir in a cycle": [0, 0, 0, 0, 0, 0, 0], "Ir from the precursor alone, with no sink for its carbon": [0, 0, 0, 0, 0, 0, 0], "Ir from the precursor alone, if its residues can form solids, and its carbon graphite, with no barrier": [0, 0, 0, 0, 0, 0, 0], "C left in broken ligands by its first dose": [0, 0, 0, 0, 0, 0, 0], "at_400_°C_where_the_cycles_give_no_growth": {"left_on_each_nm2": {"N*": 3.9, "CN*": 0.34}, "most_limiting_step": "Ir(MeCp)(cod)* → Ir(cyclo[C(CH2)CHCHCHCH])(cod)* + H*, in the dose and purge of Ir(MeCp)(cod). Its barrier on the bare face is 0.61 eV. Made ten times faster both ways, it raises the growth a few cycles later from 2.4e-08 to 2.4e-07, the most of 78 tried that pile up no residue. Over the last 20 of 200 more cycles the mean growth is 2.4e-07 with that haste, and 2.4e-08 without."}}, "rev-vdW-DF2, if every adsorbate crowds every other": {"50 to 200 °C": "no growth of Ir", "225 to 425 °C": "no growth of Ir, with solid C favoured", "450 to 500 °C": "self-limited growth, with solid C favoured", "525 to 650 °C": "self-limited growth"}}, "one_simulated_cycle": {"about": "Cycle 26 of rev-vdW-DF2's simulation at 500 °C, on each nm². Only the largest amounts are given.", "doses": [{"dose": "Ir(MeCp)(cod)", "gases_given_off_less_taken_up": {"HCN(g)": 2.0, "H2(g)": 0.82, "Ir(MeCp)(cod)(g)": -0.23, "N2(g)": 0.0074}, "left_after_its_purge": {"CCHCHC*": 3.7, "N*": 1.2, "CCHCHCHC*": 0.43, "C*": 0.14}}, {"dose": "(CH3)2NNH2", "gases_given_off_less_taken_up": {"H2(g)": 49000, "(CH3)2NNH2(g)": -27000, "HCN(g)": 19000, "CH3NCH2(g)": 17000, "N2(g)": 6900, "NH3(g)": 3500, "CH2NH(g)": 0.32}, "left_after_its_purge": {"N*": 2.9, "CCHCHC*": 2.9, "CCHCHCHC*": 0.76, "C*": 0.43, "CN*": 0.32}}]}, "simulated_window_up_to_400_°C": {"rev-vdW-DF2": "none", "r²SCAN+rVV10": "none", "optB88-vdW": "none", "RPBE": "none", "agreement": "No functional has one.", "rev-vdW-DF2, if every adsorbate crowds every other": "none"}}